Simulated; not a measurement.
{"formula": "Ag3Zn2Ga4", "space_group": "P3m1", "property": "orbital make-up of the electronic states", "method": {"name": "r²SCAN, with Löwdin's projections of the states", "program": "our DFT code", "known_error": "In our tests on 61 crystals, our DFT code and VASP agreed within 0.05 eV on a centre and 1 point on a share nine times in ten, but another choice of orbitals often changes a share by 10 to 60% of itself, and typically moves a centre by 0.1 eV, or by 0.3 for an early metal's d and 0.7 for a metal's p."}, "notes": ["Our DFT code projects the states on free atoms' orbitals, made orthogonal by Löwdin's method, and our own script averages over energy, so counts and shares are approximate.", "A shell's centre is the mean energy of the middle 80% of its filled states, over all its element's atoms, and its marks are the means around their 10% and 90% points. Its count includes its share of the bonds, so a formally empty shell has one too.", "In our tests against measurement (in arXiv:1505.05245 and arXiv:2007.11150), r²SCAN put the d states of Zn and Cd 1.6 to 3.2 eV too high.", "Energies are from the Fermi level, and states are counted down to −12 eV, or −17 for Zn 3d, Ga 4s and Ga 4p. A shell may have gaps between its marks, so its centre is a mean and needn't be a level. Weight in a distant band can pull a mark far out, and the centre too.", "Densities of states are of both spins, and are converged to about 5%, except beside narrow peaks and in dips. Those at the Fermi level are averaged over about 0.1 eV, so beside a steep edge they take in its tail.", "The rest of the states lies in shells that aren't named, such as most elements' outer s, or in no orbital, as between the atoms. Most metals' empty p shells aren't projected on, so their neighbours' counts and shares take in part of that weight."], "structure": {"cell": {"a": 2.981, "c": 19.798}, "sites": [["Ag", "1a", 0, 0, 0], ["Ag", "1a", 0, 0, 0.3412], ["Ag", "1b", "1/3", "2/3", 0.666], ["Zn", "1b", "1/3", "2/3", 0.2352], ["Zn", "1b", "1/3", "2/3", 0.4477], ["Ga", "1a", 0, 0, 0.5536], ["Ga", "1a", 0, 0, 0.78], ["Ga", "1b", "1/3", "2/3", 0.1108], ["Ga", "1b", "1/3", "2/3", 0.8878]], "relaxed_in": "r²SCAN", "starting_structure": "a calculated one from the Alexandria database"}, "values": {"filled_shells": {"Ag 4d": {"electrons_per_atom": 9.8, "centre_eV": -5.43, "lower_mark_eV": -6.7, "upper_mark_eV": -4.2}, "Zn 3d": {"electrons_per_atom": 10.0, "centre_eV": -7.68, "lower_mark_eV": -8.1, "upper_mark_eV": -7.1}, "Ga 4s": {"electrons_per_atom": 1.3, "centre_eV": -5.84, "lower_mark_eV": -10.1, "upper_mark_eV": -1.2}, "Ga 4p": {"electrons_per_atom": 2.2, "centre_eV": -4.22, "lower_mark_eV": -8.9, "upper_mark_eV": -0.8}}, "states_at_the_fermi_level_per_eV_per_atom": 0.25, "mean_states_per_eV_per_atom_in_ranges_from_the_fermi_level": {"−1.5 to 0 eV": 0.29, "−0.3 to 0 eV": 0.27, "0 to 0.3 eV": 0.29, "0 to 1.5 eV": 0.31}, "shares_at_the_fermi_level_percent": {"Ga 4p": 43, "Ga 4s": 19, "Ag 4d": 6, "Zn 3d": 1, "the rest": 32}, "states_at_the_fermi_level_per_eV_per_atom_of_its_element": {"Ag 4d": 0.044, "Zn 3d": 0.006, "Ga 4s": 0.11, "Ga 4p": 0.25}}, "ground_state": {"method": "r²SCAN", "program": "our DFT code", "energy_above_hull_meV_per_atom": 104, "magnetic_order": "none"}, "notes_on_the_results": {"notes": ["Within 1.5 eV of the Fermi level the density of states, per eV and atom and averaged over about 0.1 eV, is highest (0.39) at +1.45 eV. Within 1.5 eV of the Fermi level it is lowest (0.25) at +0.05 eV."]}, "run_times": {"this_property": ["Our DFT code, r²SCAN single point with density of states (9 atoms, 588 k-points, 2,500-point k-mesh for the density of states): 24 s on 16 vCPUs (AMD EPYC)."]}}